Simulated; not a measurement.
{"material": "amorphous Zr₀.₈Ca₀.₂O₁.₈ on 4H-SiC", "family": "amorphous insulators on GaN and silicon carbide", "design": {"channel": "4H-SiC", "host": "Zr", "guest": "Ca", "share": 0.2, "nitrogen": 0}, "what": "one periodic stack of amorphous Zr₀.₈Ca₀.₂O₁.₈ and 4H-SiC(0001), with two interfaces", "formula": "Ca7Zr28C120H24O75Si120", "method": "Quenched from the melt with the learned potential PET-MAD, and partly relaxed in r²SCAN with the channel's inner planes held. The barriers use this stack's line-up, HSE06 edges for the channel, and dielectric-dependent PBE0 edges for the vibrating glass. The channel is two mirrored halves, whose backs are capped with hydrogen and face each other across a gap.", "check_against_measurements": {"summary": "Barriers for holes were compared with 18 photoemission values from three groups, mostly of simple oxides on GaN. A change of insulator within one group's values was 0.63 eV off, against 1.03 eV for predicting no change, but among the metal oxides alone it was hardly better than predicting no change. Barriers for electrons failed the same check (1.6 eV off, no better than no change), and oxynitrides, the interface's own dipole and the other properties are unchecked.", "properties": {"barrier for holes": {"bar": "missed, with an error in a change of 0.63 eV, where 0.5 was allowed and predicting no change gives 1.03", "least_change_taken_as_resolved": "0.65 eV"}}, "failed": {"barrier for electrons": "an error in a change of 1.63 eV, against a bar of 0.50 and 1.60 for predicting no change"}}, "known_limit": "Against 12 measured cases on GaN and SiC, ten of this method's conduction edges were within about 0.8 eV, as often high as low. MgO's was about 3 eV too low, and that of an oxide of Al and Ti 1.5 eV too high. So a change in the barrier for electrons between insulators was no better than predicting none.", "caveats": ["By our own rule, a cell is partly crystallised if its cations' strongest Bragg peak is over half a perfect crystal's. Glassy ones have 0.15 to 0.4 of it, and some lie between.", "The hybrid's gaps of these glasses can miss those of real films by about 2 eV either way. Silica's is 9.9 eV against a measured 8.9 (Afanas'ev and Stesmans, 2000), and MgO's barriers on GaN are 2.3 eV for holes and 0.1 for electrons, against a measured 1.2 and 2.8 (Supardan and colleagues, 2019)."], "quench_ps": 13.8, "partly_crystallised": false, "strongest_bragg_peak_of_the_cations": 0.307, "barriers_ev": {"electrons": 0.123, "holes": 2.557}, "r2scan_gap_at_one_k_point_ev": 1.927, "largest_force_left_ev_angstrom": 0.05, "structure_from_learned_potential": {"lattice_angstrom": [[9.228, 5.328, 0.0], [-9.228, 5.328, 0.0], [0.0, 0.0, 44.187]], "sites_fractional": [["Si", 0.9985, 0.5022, 0.6219], ["Si", 0.1686, 0.8372, 0.6206], ["Si", 0.0003, 0.0037, 0.6203], ["Si", 0.165, 0.3386, 0.6217], ["Si", 0.3317, 0.6672, 0.6219], ["Si", 0.3301, 0.1683, 0.6193], ["Si", 0.5023, 0.5037, 0.6213], ["Si", 0.6682, 0.8368, 0.6205], ["Si", 0.5033, 0.0019, 0.6198], ["Si", 0.6645, 0.3336, 0.6206], ["Si", 0.8409, 0.6769, 0.6221], ["Si", 0.8354, 0.1705, 0.6204], ["C", 0.1666, 0.6684, 0.6071], ["C", 0.3364, 0.0034, 0.6062], ["C", 0.1659, 0.1717, 0.6063], ["C", 0.3345, 0.5024, 0.607], ["C", 0.4991, 0.8334, 0.6067], ["C", 0.4988, 0.3356, 0.6064], ["C", 0.6689, 0.6701, 0.6071], ["C", 0.8334, 0.0024, 0.6062], ["C", 0.6679, 0.1691, 0.6059], ["C", 0.8324, 0.5028, 0.6076], ["C", 0.0039, 0.839, 0.6056], ["C", 0.0001, 0.337, 0.6064], ["Si", 0.1665, 0.6666, 0.5639], ["Si", 0.3338, 0.0004, 0.5633], ["Si", 0.1664, 0.1677, 0.5634], ["Si", 0.3335, 0.5004, 0.5639], ["Si", 0.4995, 0.8329, 0.5635], ["Si", 0.4998, 0.334, 0.5634], ["Si", 0.6671, 0.6672, 0.5639], ["Si", 0.8333, 0.0001, 0.5634], ["Si", 0.667, 0.1672, 0.5632], ["Si", 0.8333, 0.5006, 0.5641], ["Si", 0.0004, 0.834, 0.5634], ["Si", 0.0001, 0.3341, 0.5636], ["C", 0.1667, 0.5, 0.5491], ["C", 0.3333, 0.8333, 0.5491], ["C", 0.1667, 1.0, 0.5491], ["C", 0.3333, 0.3333, 0.5491], ["C", 0.5, 0.6667, 0.5491], ["C", 0.5, 0.1667, 0.5491], ["C", 0.6667, 0.5, 0.5491], ["C", 0.8333, 0.8333, 0.5491], ["C", 0.6667, 1.0, 0.5491], ["C", 0.8333, 0.3333, 0.5491], ["C", 0.0, 0.6667, 0.5491], ["C", 0.0, 0.1667, 0.5491], ["Si", 0.1667, 0.5, 0.5062], ["Si", 0.3333, 0.8333, 0.5062], ["Si", 0.1667, 1.0, 0.5062], ["Si", 0.3333, 0.3333, 0.5062], ["Si", 0.5, 0.6667, 0.5062], ["Si", 0.5, 0.1667, 0.5062], ["Si", 0.6667, 0.5, 0.5062], ["Si", 0.8333, 0.8333, 0.5062], ["Si", 0.6667, 1.0, 0.5062], ["Si", 0.8333, 0.3333, 0.5062], ["Si", 0.0, 0.6667, 0.5062], ["Si", 0.0, 0.1667, 0.5062], ["C", 0.1667, 0.6667, 0.4919], ["C", 0.3333, 0.0, 0.4919], ["C", 0.1667, 0.1667, 0.4919], ["C", 0.3333, 0.5, 0.4919], ["C", 0.5, 0.8333, 0.4919], ["C", 0.5, 0.3333, 0.4919], ["C", 0.6667, 0.6667, 0.4919], ["C", 0.8333, 0.0, 0.4919], ["C", 0.6667, 0.1667, 0.4919], ["C", 0.8333, 0.5, 0.4919], ["C", 0.0, 0.8333, 0.4919], ["C", 0.0, 0.3333, 0.4919], ["Si", 0.1667, 0.6667, 0.4492], ["Si", 0.3333, 0.0, 0.4492], ["Si", 0.1667, 0.1667, 0.4492], ["Si", 0.3333, 0.5, 0.4492], ["Si", 0.5, 0.8333, 0.4492], ["Si", 0.5, 0.3333, 0.4492], ["Si", 0.6667, 0.6667, 0.4492], ["Si", 0.8333, 0.0, 0.4492], ["Si", 0.6667, 0.1667, 0.4492], ["Si", 0.8333, 0.5, 0.4492], ["Si", 0.0, 0.8333, 0.4492], ["Si", 0.0, 0.3333, 0.4492], ["C", 1.0, 0.5, 0.4351], ["C", 0.1667, 0.8333, 0.4351], ["C", 0.0, 0.0, 0.4351], ["C", 0.1667, 0.3333, 0.4351], ["C", 0.3333, 0.6667, 0.4351], ["C", 0.3333, 0.1667, 0.4351], ["C", 0.5, 0.5, 0.4351], ["C", 0.6667, 0.8333, 0.4351], ["C", 0.5, 1.0, 0.4351], ["C", 0.6667, 0.3333, 0.4351], ["C", 0.8333, 0.6667, 0.4351], ["C", 0.8333, 0.1667, 0.4351], ["Si", 1.0, 0.5, 0.3923], ["Si", 0.1667, 0.8333, 0.3923], ["Si", 0.0, 0.0, 0.3923], ["Si", 0.1667, 0.3333, 0.3923], ["Si", 0.3333, 0.6667, 0.3923], ["Si", 0.3333, 0.1667, 0.3923], ["Si", 0.5, 0.5, 0.3923], ["Si", 0.6667, 0.8333, 0.3923], ["Si", 0.5, 1.0, 0.3923], ["Si", 0.6667, 0.3333, 0.3923], ["Si", 0.8333, 0.6667, 0.3923], ["Si", 0.8333, 0.1667, 0.3923], ["C", 0.1667, 0.6667, 0.378], ["C", 0.3333, 0.0, 0.378], ["C", 0.1667, 0.1667, 0.378], ["C", 0.3333, 0.5, 0.378], ["C", 0.5, 0.8333, 0.378], ["C", 0.5, 0.3333, 0.378], ["C", 0.6667, 0.6667, 0.378], ["C", 0.8333, 0.0, 0.378], ["C", 0.6667, 0.1667, 0.378], ["C", 0.8333, 0.5, 0.378], ["C", 0.0, 0.8333, 0.378], ["C", 0.0, 0.3333, 0.378], ["H", 0.1667, 0.6667, 0.3538], ["H", 0.3333, 0.0, 0.3538], ["H", 0.1667, 0.1667, 0.3538], ["H", 0.3333, 0.5, 0.3538], ["H", 0.5, 0.8333, 0.3538], ["H", 0.5, 0.3333, 0.3538], ["H", 0.6667, 0.6667, 0.3538], ["H", 0.8333, 0.0, 0.3538], ["H", 0.6667, 0.1667, 0.3538], ["H", 0.8333, 0.5, 0.3538], ["H", 0.0, 0.8333, 0.3538], ["H", 0.0, 0.3333, 0.3538], ["Si", 0.0057, 0.498, 0.9985], ["Si", 0.1659, 0.8345, 0.0014], ["Si", 0.0015, 0.9996, 0.0027], ["Si", 0.1674, 0.3323, 0.0003], ["Si", 0.3328, 0.6722, 0.0], ["Si", 0.3373, 0.1701, 0.9992], ["Si", 0.4989, 0.4986, 0.0002], ["Si", 0.6619, 0.8293, 0.0017], ["Si", 0.5025, 0.0018, 0.0004], ["Si", 0.6658, 0.3335, 0.9986], ["Si", 0.8323, 0.6702, 0.9992], ["Si", 0.8339, 0.1653, 0.9999], ["C", 0.1655, 0.6667, 0.0144], ["C", 0.3355, 0.0024, 0.0139], ["C", 0.1701, 0.1677, 0.0145], ["C", 0.3332, 0.5027, 0.0134], ["C", 0.4995, 0.8352, 0.015], ["C", 0.502, 0.3342, 0.0141], ["C", 0.6644, 0.6647, 0.0147], ["C", 0.8316, 0.9983, 0.0145], ["C", 0.6686, 0.1689, 0.0134], ["C", 0.8353, 0.5001, 0.0118], ["C", 0.9996, 0.8328, 0.0153], ["C", 0.9999, 0.331, 0.0141], ["Si", 0.1661, 0.6663, 0.057], ["Si", 0.3338, 0.0007, 0.0569], ["Si", 0.1678, 0.1671, 0.0571], ["Si", 0.3333, 0.5007, 0.0567], ["Si", 0.4996, 0.8336, 0.0574], ["Si", 0.5006, 0.3335, 0.0569], ["Si", 0.6662, 0.666, 0.0571], ["Si", 0.8328, 0.9999, 0.0573], ["Si", 0.6671, 0.1675, 0.0567], ["Si", 0.8337, 0.4999, 0.0559], ["Si", 0.9997, 0.8328, 0.0575], ["Si", 0.9998, 0.333, 0.0568], ["C", 0.1667, 0.5, 0.0711], ["C", 0.3333, 0.8333, 0.0711], ["C", 0.1667, 1.0, 0.0711], ["C", 0.3333, 0.3333, 0.0711], ["C", 0.5, 0.6667, 0.0711], ["C", 0.5, 0.1667, 0.0711], ["C", 0.6667, 0.5, 0.0711], ["C", 0.8333, 0.8333, 0.0711], ["C", 0.6667, 1.0, 0.0711], ["C", 0.8333, 0.3333, 0.0711], ["C", 0.0, 0.6667, 0.0711], ["C", 0.0, 0.1667, 0.0711], ["Si", 0.1667, 0.5, 0.114], ["Si", 0.3333, 0.8333, 0.114], ["Si", 0.1667, 1.0, 0.114], ["Si", 0.3333, 0.3333, 0.114], ["Si", 0.5, 0.6667, 0.114], ["Si", 0.5, 0.1667, 0.114], ["Si", 0.6667, 0.5, 0.114], ["Si", 0.8333, 0.8333, 0.114], ["Si", 0.6667, 1.0, 0.114], ["Si", 0.8333, 0.3333, 0.114], ["Si", 0.0, 0.6667, 0.114], ["Si", 0.0, 0.1667, 0.114], ["C", 0.1667, 0.6667, 0.1282], ["C", 0.3333, 0.0, 0.1282], ["C", 0.1667, 0.1667, 0.1282], ["C", 0.3333, 0.5, 0.1282], ["C", 0.5, 0.8333, 0.1282], ["C", 0.5, 0.3333, 0.1282], ["C", 0.6667, 0.6667, 0.1282], ["C", 0.8333, 0.0, 0.1282], ["C", 0.6667, 0.1667, 0.1282], ["C", 0.8333, 0.5, 0.1282], ["C", 0.0, 0.8333, 0.1282], ["C", 0.0, 0.3333, 0.1282], ["Si", 0.1667, 0.6667, 0.171], ["Si", 0.3333, 0.0, 0.171], ["Si", 0.1667, 0.1667, 0.171], ["Si", 0.3333, 0.5, 0.171], ["Si", 0.5, 0.8333, 0.171], ["Si", 0.5, 0.3333, 0.171], ["Si", 0.6667, 0.6667, 0.171], ["Si", 0.8333, 0.0, 0.171], ["Si", 0.6667, 0.1667, 0.171], ["Si", 0.8333, 0.5, 0.171], ["Si", 0.0, 0.8333, 0.171], ["Si", 0.0, 0.3333, 0.171], ["C", 1.0, 0.5, 0.1851], ["C", 0.1667, 0.8333, 0.1851], ["C", 0.0, 0.0, 0.1851], ["C", 0.1667, 0.3333, 0.1851], ["C", 0.3333, 0.6667, 0.1851], ["C", 0.3333, 0.1667, 0.1851], ["C", 0.5, 0.5, 0.1851], ["C", 0.6667, 0.8333, 0.1851], ["C", 0.5, 1.0, 0.1851], ["C", 0.6667, 0.3333, 0.1851], ["C", 0.8333, 0.6667, 0.1851], ["C", 0.8333, 0.1667, 0.1851], ["Si", 1.0, 0.5, 0.2279], ["Si", 0.1667, 0.8333, 0.2279], ["Si", 0.0, 0.0, 0.2279], ["Si", 0.1667, 0.3333, 0.2279], ["Si", 0.3333, 0.6667, 0.2279], ["Si", 0.3333, 0.1667, 0.2279], ["Si", 0.5, 0.5, 0.2279], ["Si", 0.6667, 0.8333, 0.2279], ["Si", 0.5, 1.0, 0.2279], ["Si", 0.6667, 0.3333, 0.2279], ["Si", 0.8333, 0.6667, 0.2279], ["Si", 0.8333, 0.1667, 0.2279], ["C", 0.1667, 0.6667, 0.2422], ["C", 0.3333, 0.0, 0.2422], ["C", 0.1667, 0.1667, 0.2422], ["C", 0.3333, 0.5, 0.2422], ["C", 0.5, 0.8333, 0.2422], ["C", 0.5, 0.3333, 0.2422], ["C", 0.6667, 0.6667, 0.2422], ["C", 0.8333, 0.0, 0.2422], ["C", 0.6667, 0.1667, 0.2422], ["C", 0.8333, 0.5, 0.2422], ["C", 0.0, 0.8333, 0.2422], ["C", 0.0, 0.3333, 0.2422], ["H", 0.1667, 0.6667, 0.2664], ["H", 0.3333, 0.0, 0.2664], ["H", 0.1667, 0.1667, 0.2664], ["H", 0.3333, 0.5, 0.2664], ["H", 0.5, 0.8333, 0.2664], ["H", 0.5, 0.3333, 0.2664], ["H", 0.6667, 0.6667, 0.2664], ["H", 0.8333, 0.0, 0.2664], ["H", 0.6667, 0.1667, 0.2664], ["H", 0.8333, 0.5, 0.2664], ["H", 0.0, 0.8333, 0.2664], ["H", 0.0, 0.3333, 0.2664], ["O", 0.3283, 0.5231, 0.7099], ["O", 0.5889, 0.5417, 0.9053], ["Zr", 0.9611, 0.9686, 0.8096], ["Zr", 0.2343, 0.1041, 0.7544], ["O", 0.4552, 0.6041, 0.7933], ["Zr", 0.2111, 0.2892, 0.8676], ["O", 0.1636, 0.3274, 0.9635], ["Zr", 0.7243, 0.1697, 0.8125], ["O", 0.57, 0.9627, 0.8012], ["O", 0.3807, 0.2854, 0.8437], ["O", 0.2505, 0.7929, 0.7749], ["Zr", 0.9266, 0.1804, 0.7532], ["O", 0.0918, 0.5854, 0.8632], ["O", 0.8292, 0.1629, 0.6573], ["O", 0.7673, 0.2282, 0.7678], ["O", 0.8284, 0.1536, 0.962], ["O", 0.1622, 0.3518, 0.6588], ["O", 0.6223, 0.1358, 0.713], ["O", 0.5082, 0.0046, 0.9627], ["Zr", 0.4497, 0.4187, 0.8051], ["O", 0.7505, 0.1625, 0.8596], ["O", 0.0097, 0.1385, 0.9145], ["O", 0.4413, 0.0436, 0.9102], ["O", 0.2693, 0.9492, 0.8527], ["O", 0.1733, 0.9937, 0.7977], ["Ca", 0.7193, 0.5207, 0.6876], ["O", 0.9052, 0.1449, 0.8048], ["Zr", 0.9971, 0.6397, 0.7452], ["Zr", 0.8672, 0.0695, 0.8737], ["Zr", 0.5809, 0.7899, 0.8159], ["O", 0.9975, 0.9975, 0.9657], ["O", 0.3557, 0.742, 0.9034], ["O", 0.8584, 0.6971, 0.6582], ["Ca", 0.3052, 0.3184, 0.6906], ["O", 0.3282, 0.2307, 0.9002], ["O", 0.8845, 0.7188, 0.7725], ["O", 0.6181, 0.2955, 0.897], ["Zr", 0.4772, 0.1488, 0.6832], ["Zr", 0.8775, 0.3949, 0.8704], ["O", 0.0553, 0.0884, 0.8519], ["O", 0.6635, 0.673, 0.7172], ["O", 0.0129, 0.3034, 0.8737], ["Zr", 0.6584, 0.1627, 0.9286], ["O", 0.505, 0.309, 0.7142], ["Zr", 0.0605, 0.3468, 0.9282], ["Ca", 0.1639, 0.0431, 0.9302], ["O", 0.8182, 0.0153, 0.7242], ["O", 0.7505, 0.8482, 0.7857], ["Zr", 0.5029, 0.6685, 0.6883], ["O", 0.5172, 0.0086, 0.6578], ["Zr", 0.7184, 0.6773, 0.8716], ["Zr", 0.8264, 0.9561, 0.9393], ["Zr", 0.0802, 0.7672, 0.8654], ["O", 0.9827, 0.8112, 0.7212], ["Zr", 0.3152, 0.6281, 0.8646], ["Zr", 0.1382, 0.4951, 0.6903], ["Zr", 0.8162, 0.5681, 0.8054], ["O", 0.1315, 0.8241, 0.9084], ["Zr", 0.6958, 0.0198, 0.6872], ["O", 0.1542, 0.6573, 0.7179], ["Ca", 0.3696, 0.8682, 0.7318], ["O", 0.3391, 0.6982, 0.9633], ["O", 0.6531, 0.823, 0.9642], ["O", 0.8646, 0.5934, 0.8823], ["O", 0.5367, 0.8438, 0.7102], ["O", 0.2507, 0.4522, 0.9026], ["O", 0.5307, 0.6965, 0.8625], ["O", 0.5218, 0.1427, 0.829], ["O", 0.8001, 0.3894, 0.8288], ["O", 0.0252, 0.492, 0.9617], ["O", 0.3016, 0.0108, 0.7109], ["Ca", 0.2199, 0.579, 0.7915], ["O", 0.6495, 0.3206, 0.9601], ["O", 0.7156, 0.0227, 0.911], ["O", 0.8675, 0.3457, 0.9162], ["O", 0.2657, 0.4492, 0.8373], ["O", 0.6604, 0.8435, 0.6582], ["O", 0.3055, 0.2955, 0.7739], ["O", 0.1697, 0.8413, 0.9643], ["O", 0.7757, 0.8975, 0.8431], ["O", 0.8104, 0.4728, 0.731], ["O", 0.1458, 0.1224, 0.7154], ["O", 0.3522, 0.7565, 0.8287], ["O", 0.9883, 0.5508, 0.7862], ["Zr", 0.3246, 0.8547, 0.9342], ["Zr", 0.1018, 0.9435, 0.686], ["O", 0.0034, 0.5004, 0.659], ["O", 0.0047, 0.0097, 0.6572], ["O", 0.0076, 0.0403, 0.7655], ["O", 0.8297, 0.6844, 0.9631], ["O", 0.3477, 0.1832, 0.9619], ["Zr", 0.6282, 0.2868, 0.7465], ["Ca", 0.4718, 0.6446, 0.9307], ["Ca", 0.9367, 0.6125, 0.9333], ["O", 0.5083, 0.5089, 0.6592], ["O", 0.9346, 0.768, 0.8348], ["O", 0.4929, 0.487, 0.963], ["O", 0.6497, 0.57, 0.8312], ["O", 0.6427, 0.3183, 0.6577], ["Zr", 0.3473, 0.9524, 0.8051], ["O", 0.834, 0.8581, 0.9006], ["O", 0.0343, 0.3487, 0.728], ["O", 0.3302, 0.6581, 0.6595], ["Zr", 0.5012, 0.3542, 0.9297], ["Zr", 0.8135, 0.8249, 0.7423], ["Zr", 0.4386, 0.1519, 0.868], ["O", 0.6235, 0.4162, 0.7831], ["O", 0.3219, 0.161, 0.6571], ["O", 0.4314, 0.1027, 0.7675], ["O", 0.1768, 0.851, 0.6573]]}, "structure_after_r2scan": {"lattice_angstrom": [[9.228, 5.328, 0.0], [-9.228, 5.328, 0.0], [0.0, 0.0, 44.187]], "sites_fractional": [["Si", 0.9974, 0.4993, 0.6213], ["Si", 0.1678, 0.8348, 0.6198], ["Si", 0.9995, 0.0008, 0.6198], ["Si", 0.1641, 0.3354, 0.6211], ["Si", 0.3301, 0.6642, 0.6212], ["Si", 0.3296, 0.1665, 0.6189], ["Si", 0.501, 0.5009, 0.6208], ["Si", 0.6667, 0.8339, 0.62], ["Si", 0.5022, 0.9994, 0.6191], ["Si", 0.6622, 0.3299, 0.6203], ["Si", 0.8402, 0.6742, 0.6219], ["Si", 0.8337, 0.1673, 0.62], ["C", 0.1653, 0.666, 0.6067], ["C", 0.3355, 0.0014, 0.6059], ["C", 0.1648, 0.169, 0.6061], ["C", 0.3334, 0.5, 0.6067], ["C", 0.4979, 0.831, 0.6064], ["C", 0.4979, 0.3336, 0.606], ["C", 0.6684, 0.6679, 0.607], ["C", 0.8326, 0.9999, 0.606], ["C", 0.6671, 0.1669, 0.6056], ["C", 0.8309, 0.5001, 0.6076], ["C", 0.0028, 0.8364, 0.6053], ["C", 0.9989, 0.3342, 0.6062], ["Si", 0.1663, 0.6662, 0.5637], ["Si", 0.3337, 0.0002, 0.5631], ["Si", 0.1662, 0.1673, 0.5633], ["Si", 0.3333, 0.4998, 0.5637], ["Si", 0.4992, 0.8324, 0.5634], ["Si", 0.4996, 0.3336, 0.5633], ["Si", 0.6671, 0.6669, 0.5638], ["Si", 0.8332, 0.9997, 0.5633], ["Si", 0.6669, 0.1669, 0.5631], ["Si", 0.8329, 0.5, 0.5641], ["Si", 0.0002, 0.8336, 0.5632], ["Si", 0.9998, 0.3335, 0.5635], ["C", 0.1667, 0.5, 0.5491], ["C", 0.3333, 0.8333, 0.5491], ["C", 0.1667, 1.0, 0.5491], ["C", 0.3333, 0.3333, 0.5491], ["C", 0.5, 0.6667, 0.5491], ["C", 0.5, 0.1667, 0.5491], ["C", 0.6667, 0.5, 0.5491], ["C", 0.8333, 0.8333, 0.5491], ["C", 0.6667, 1.0, 0.5491], ["C", 0.8333, 0.3333, 0.5491], ["C", 0.0, 0.6667, 0.5491], ["C", 0.0, 0.1667, 0.5491], ["Si", 0.1667, 0.5, 0.5062], ["Si", 0.3333, 0.8333, 0.5062], ["Si", 0.1667, 1.0, 0.5062], ["Si", 0.3333, 0.3333, 0.5062], ["Si", 0.5, 0.6667, 0.5062], ["Si", 0.5, 0.1667, 0.5062], ["Si", 0.6667, 0.5, 0.5062], ["Si", 0.8333, 0.8333, 0.5062], ["Si", 0.6667, 1.0, 0.5062], ["Si", 0.8333, 0.3333, 0.5062], ["Si", 0.0, 0.6667, 0.5062], ["Si", 0.0, 0.1667, 0.5062], ["C", 0.1667, 0.6667, 0.4919], ["C", 0.3333, 0.0, 0.4919], ["C", 0.1667, 0.1667, 0.4919], ["C", 0.3333, 0.5, 0.4919], ["C", 0.5, 0.8333, 0.4919], ["C", 0.5, 0.3333, 0.4919], ["C", 0.6667, 0.6667, 0.4919], ["C", 0.8333, 0.0, 0.4919], ["C", 0.6667, 0.1667, 0.4919], ["C", 0.8333, 0.5, 0.4919], ["C", 0.0, 0.8333, 0.4919], ["C", 0.0, 0.3333, 0.4919], ["Si", 0.1667, 0.6667, 0.4492], ["Si", 0.3333, 0.0, 0.4492], ["Si", 0.1667, 0.1667, 0.4492], ["Si", 0.3333, 0.5, 0.4492], ["Si", 0.5, 0.8333, 0.4492], ["Si", 0.5, 0.3333, 0.4492], ["Si", 0.6667, 0.6667, 0.4492], ["Si", 0.8333, 0.0, 0.4492], ["Si", 0.6667, 0.1667, 0.4492], ["Si", 0.8333, 0.5, 0.4492], ["Si", 0.0, 0.8333, 0.4492], ["Si", 0.0, 0.3333, 0.4492], ["C", 1.0, 0.5, 0.4351], ["C", 0.1667, 0.8333, 0.4351], ["C", 0.0, 0.0, 0.4351], ["C", 0.1667, 0.3333, 0.4351], ["C", 0.3333, 0.6667, 0.4351], ["C", 0.3333, 0.1667, 0.4351], ["C", 0.5, 0.5, 0.4351], ["C", 0.6667, 0.8333, 0.4351], ["C", 0.5, 1.0, 0.4351], ["C", 0.6667, 0.3333, 0.4351], ["C", 0.8333, 0.6667, 0.4351], ["C", 0.8333, 0.1667, 0.4351], ["Si", 1.0, 0.5, 0.3923], ["Si", 0.1667, 0.8333, 0.3923], ["Si", 0.0, 0.0, 0.3923], ["Si", 0.1667, 0.3333, 0.3923], ["Si", 0.3333, 0.6667, 0.3923], ["Si", 0.3333, 0.1667, 0.3923], ["Si", 0.5, 0.5, 0.3923], ["Si", 0.6667, 0.8333, 0.3923], ["Si", 0.5, 1.0, 0.3923], ["Si", 0.6667, 0.3333, 0.3923], ["Si", 0.8333, 0.6667, 0.3923], ["Si", 0.8333, 0.1667, 0.3923], ["C", 0.1667, 0.6667, 0.378], ["C", 0.3333, 0.0, 0.378], ["C", 0.1667, 0.1667, 0.378], ["C", 0.3333, 0.5, 0.378], ["C", 0.5, 0.8333, 0.378], ["C", 0.5, 0.3333, 0.378], ["C", 0.6667, 0.6667, 0.378], ["C", 0.8333, 0.0, 0.378], ["C", 0.6667, 0.1667, 0.378], ["C", 0.8333, 0.5, 0.378], ["C", 0.0, 0.8333, 0.378], ["C", 0.0, 0.3333, 0.378], ["H", 0.1667, 0.6667, 0.3538], ["H", 0.3333, 0.0, 0.3538], ["H", 0.1667, 0.1667, 0.3538], ["H", 0.3333, 0.5, 0.3538], ["H", 0.5, 0.8333, 0.3538], ["H", 0.5, 0.3333, 0.3538], ["H", 0.6667, 0.6667, 0.3538], ["H", 0.8333, 0.0, 0.3538], ["H", 0.6667, 0.1667, 0.3538], ["H", 0.8333, 0.5, 0.3538], ["H", 0.0, 0.8333, 0.3538], ["H", 0.0, 0.3333, 0.3538], ["Si", 0.0047, 0.4968, 0.9979], ["Si", 0.1664, 0.8341, 0.0013], ["Si", 0.0016, 0.9991, 0.0025], ["Si", 0.1669, 0.3314, 0.0003], ["Si", 0.3323, 0.6696, 0.0002], ["Si", 0.3361, 0.1678, 0.9993], ["Si", 0.4986, 0.4962, 0.9999], ["Si", 0.6601, 0.8272, 0.0014], ["Si", 0.501, 0.9992, 0.0002], ["Si", 0.6653, 0.3318, 0.9981], ["Si", 0.8327, 0.6721, 0.9984], ["Si", 0.8339, 0.1634, 0.9992], ["C", 0.165, 0.6654, 0.0141], ["C", 0.3353, 0.0012, 0.0141], ["C", 0.1695, 0.1669, 0.0144], ["C", 0.3332, 0.5009, 0.0134], ["C", 0.4987, 0.8335, 0.015], ["C", 0.5017, 0.3324, 0.014], ["C", 0.6639, 0.6634, 0.0143], ["C", 0.8308, 0.9966, 0.0142], ["C", 0.6683, 0.1673, 0.0129], ["C", 0.8348, 0.5004, 0.0109], ["C", 1.0, 0.8325, 0.0151], ["C", 0.9993, 0.3301, 0.0138], ["Si", 0.1659, 0.6659, 0.0568], ["Si", 0.3338, 0.0005, 0.0569], ["Si", 0.1677, 0.1669, 0.0571], ["Si", 0.3334, 0.5004, 0.0566], ["Si", 0.4995, 0.8333, 0.0573], ["Si", 0.5005, 0.3331, 0.0568], ["Si", 0.6661, 0.6657, 0.0569], ["Si", 0.8325, 0.9995, 0.0571], ["Si", 0.6671, 0.1671, 0.0565], ["Si", 0.8336, 0.5001, 0.0556], ["Si", 0.9997, 0.8326, 0.0573], ["Si", 0.9995, 0.3328, 0.0567], ["C", 0.1667, 0.5, 0.0711], ["C", 0.3333, 0.8333, 0.0711], ["C", 0.1667, 1.0, 0.0711], ["C", 0.3333, 0.3333, 0.0711], ["C", 0.5, 0.6667, 0.0711], ["C", 0.5, 0.1667, 0.0711], ["C", 0.6667, 0.5, 0.0711], ["C", 0.8333, 0.8333, 0.0711], ["C", 0.6667, 1.0, 0.0711], ["C", 0.8333, 0.3333, 0.0711], ["C", 0.0, 0.6667, 0.0711], ["C", 0.0, 0.1667, 0.0711], ["Si", 0.1667, 0.5, 0.114], ["Si", 0.3333, 0.8333, 0.114], ["Si", 0.1667, 1.0, 0.114], ["Si", 0.3333, 0.3333, 0.114], ["Si", 0.5, 0.6667, 0.114], ["Si", 0.5, 0.1667, 0.114], ["Si", 0.6667, 0.5, 0.114], ["Si", 0.8333, 0.8333, 0.114], ["Si", 0.6667, 1.0, 0.114], ["Si", 0.8333, 0.3333, 0.114], ["Si", 0.0, 0.6667, 0.114], ["Si", 0.0, 0.1667, 0.114], ["C", 0.1667, 0.6667, 0.1282], ["C", 0.3333, 0.0, 0.1282], ["C", 0.1667, 0.1667, 0.1282], ["C", 0.3333, 0.5, 0.1282], ["C", 0.5, 0.8333, 0.1282], ["C", 0.5, 0.3333, 0.1282], ["C", 0.6667, 0.6667, 0.1282], ["C", 0.8333, 0.0, 0.1282], ["C", 0.6667, 0.1667, 0.1282], ["C", 0.8333, 0.5, 0.1282], ["C", 0.0, 0.8333, 0.1282], ["C", 0.0, 0.3333, 0.1282], ["Si", 0.1667, 0.6667, 0.171], ["Si", 0.3333, 0.0, 0.171], ["Si", 0.1667, 0.1667, 0.171], ["Si", 0.3333, 0.5, 0.171], ["Si", 0.5, 0.8333, 0.171], ["Si", 0.5, 0.3333, 0.171], ["Si", 0.6667, 0.6667, 0.171], ["Si", 0.8333, 0.0, 0.171], ["Si", 0.6667, 0.1667, 0.171], ["Si", 0.8333, 0.5, 0.171], ["Si", 0.0, 0.8333, 0.171], ["Si", 0.0, 0.3333, 0.171], ["C", 1.0, 0.5, 0.1851], ["C", 0.1667, 0.8333, 0.1851], ["C", 0.0, 0.0, 0.1851], ["C", 0.1667, 0.3333, 0.1851], ["C", 0.3333, 0.6667, 0.1851], ["C", 0.3333, 0.1667, 0.1851], ["C", 0.5, 0.5, 0.1851], ["C", 0.6667, 0.8333, 0.1851], ["C", 0.5, 1.0, 0.1851], ["C", 0.6667, 0.3333, 0.1851], ["C", 0.8333, 0.6667, 0.1851], ["C", 0.8333, 0.1667, 0.1851], ["Si", 1.0, 0.5, 0.2279], ["Si", 0.1667, 0.8333, 0.2279], ["Si", 0.0, 0.0, 0.2279], ["Si", 0.1667, 0.3333, 0.2279], ["Si", 0.3333, 0.6667, 0.2279], ["Si", 0.3333, 0.1667, 0.2279], ["Si", 0.5, 0.5, 0.2279], ["Si", 0.6667, 0.8333, 0.2279], ["Si", 0.5, 1.0, 0.2279], ["Si", 0.6667, 0.3333, 0.2279], ["Si", 0.8333, 0.6667, 0.2279], ["Si", 0.8333, 0.1667, 0.2279], ["C", 0.1667, 0.6667, 0.2422], ["C", 0.3333, 0.0, 0.2422], ["C", 0.1667, 0.1667, 0.2422], ["C", 0.3333, 0.5, 0.2422], ["C", 0.5, 0.8333, 0.2422], ["C", 0.5, 0.3333, 0.2422], ["C", 0.6667, 0.6667, 0.2422], ["C", 0.8333, 0.0, 0.2422], ["C", 0.6667, 0.1667, 0.2422], ["C", 0.8333, 0.5, 0.2422], ["C", 0.0, 0.8333, 0.2422], ["C", 0.0, 0.3333, 0.2422], ["H", 0.1667, 0.6667, 0.2664], ["H", 0.3333, 0.0, 0.2664], ["H", 0.1667, 0.1667, 0.2664], ["H", 0.3333, 0.5, 0.2664], ["H", 0.5, 0.8333, 0.2664], ["H", 0.5, 0.3333, 0.2664], ["H", 0.6667, 0.6667, 0.2664], ["H", 0.8333, 0.0, 0.2664], ["H", 0.6667, 0.1667, 0.2664], ["H", 0.8333, 0.5, 0.2664], ["H", 0.0, 0.8333, 0.2664], ["H", 0.0, 0.3333, 0.2664], ["O", 0.3222, 0.5138, 0.7091], ["O", 0.5851, 0.5273, 0.9053], ["Zr", 0.9531, 0.9496, 0.8098], ["Zr", 0.2244, 0.0841, 0.7541], ["O", 0.4457, 0.5857, 0.7927], ["Zr", 0.2037, 0.2687, 0.8681], ["O", 0.1642, 0.3262, 0.9634], ["Zr", 0.7145, 0.1487, 0.8119], ["O", 0.5611, 0.9425, 0.7998], ["O", 0.3699, 0.2615, 0.8434], ["O", 0.2412, 0.7712, 0.7749], ["Zr", 0.921, 0.1661, 0.7531], ["O", 0.0847, 0.5688, 0.8603], ["O", 0.8252, 0.1568, 0.657], ["O", 0.7587, 0.2105, 0.7672], ["O", 0.831, 0.1504, 0.9613], ["O", 0.1604, 0.3452, 0.6583], ["O", 0.6186, 0.129, 0.7121], ["O", 0.5042, 0.9977, 0.9625], ["Zr", 0.4391, 0.4001, 0.8055], ["O", 0.7441, 0.1446, 0.859], ["O", 0.0073, 0.1242, 0.9136], ["O", 0.4375, 0.02, 0.9091], ["O", 0.2601, 0.9293, 0.8522], ["O", 0.1619, 0.9698, 0.7968], ["Ca", 0.7152, 0.5132, 0.687], ["O", 0.8963, 0.1269, 0.804], ["Zr", 0.9884, 0.6228, 0.7452], ["Zr", 0.8601, 0.0522, 0.8735], ["Zr", 0.5706, 0.7697, 0.8158], ["O", 0.9999, 0.9994, 0.9655], ["O", 0.3427, 0.721, 0.9032], ["O", 0.8596, 0.6937, 0.6582], ["Ca", 0.2967, 0.3063, 0.6914], ["O", 0.3226, 0.2114, 0.9], ["O", 0.8691, 0.6948, 0.7722], ["O", 0.6074, 0.2754, 0.8978], ["Zr", 0.47, 0.1383, 0.6827], ["Zr", 0.8737, 0.3776, 0.8693], ["O", 0.0474, 0.0713, 0.851], ["O", 0.6585, 0.6655, 0.716], ["O", 0.0067, 0.2859, 0.8723], ["Zr", 0.6535, 0.1466, 0.9288], ["O", 0.4988, 0.298, 0.714], ["Zr", 0.0508, 0.3291, 0.9288], ["Ca", 0.1617, 0.0266, 0.931], ["O", 0.8099, 0.0017, 0.7242], ["O", 0.7414, 0.8301, 0.7859], ["Zr", 0.4961, 0.6609, 0.6875], ["O", 0.515, 0.0041, 0.657], ["Zr", 0.711, 0.6618, 0.871], ["Zr", 0.8251, 0.9375, 0.9393], ["Zr", 0.0714, 0.7491, 0.8656], ["O", 0.9738, 0.7953, 0.7215], ["Zr", 0.3064, 0.6076, 0.8648], ["Zr", 0.1307, 0.4837, 0.6897], ["Zr", 0.8072, 0.5487, 0.8056], ["O", 0.1208, 0.8017, 0.9087], ["Zr", 0.6928, 0.0128, 0.6867], ["O", 0.1434, 0.6459, 0.7167], ["Ca", 0.3608, 0.8544, 0.7318], ["O", 0.3373, 0.6898, 0.9632], ["O", 0.6479, 0.8186, 0.9638], ["O", 0.8556, 0.5724, 0.881], ["O", 0.5274, 0.8369, 0.7085], ["O", 0.2417, 0.4328, 0.9021], ["O", 0.522, 0.6772, 0.8627], ["O", 0.5127, 0.1212, 0.8288], ["O", 0.7922, 0.3686, 0.8281], ["O", 0.0193, 0.4873, 0.9609], ["O", 0.2935, 0.9974, 0.71], ["Ca", 0.2084, 0.559, 0.7926], ["O", 0.6512, 0.3185, 0.9595], ["O", 0.7143, 0.0091, 0.9113], ["O", 0.8618, 0.3316, 0.9153], ["O", 0.2614, 0.4292, 0.8373], ["O", 0.6577, 0.8377, 0.6577], ["O", 0.2992, 0.2764, 0.7737], ["O", 0.1725, 0.844, 0.9643], ["O", 0.7661, 0.8796, 0.8433], ["O", 0.8029, 0.457, 0.73], ["O", 0.1366, 0.1061, 0.7154], ["O", 0.347, 0.7368, 0.8285], ["O", 0.9776, 0.5308, 0.7858], ["Zr", 0.317, 0.8374, 0.9344], ["Zr", 0.0895, 0.9251, 0.6854], ["O", 0.0008, 0.4948, 0.6583], ["O", 0.0035, 0.0031, 0.6568], ["O", 0.9974, 0.0199, 0.7652], ["O", 0.8324, 0.6944, 0.9622], ["O", 0.3459, 0.1776, 0.9619], ["Zr", 0.6211, 0.2735, 0.7461], ["Ca", 0.4663, 0.6316, 0.9307], ["Ca", 0.9092, 0.5855, 0.9328], ["O", 0.5064, 0.5049, 0.6586], ["O", 0.9253, 0.7505, 0.8346], ["O", 0.4927, 0.4813, 0.9627], ["O", 0.6399, 0.5545, 0.8307], ["O", 0.6369, 0.311, 0.6573], ["Zr", 0.3388, 0.9329, 0.8048], ["O", 0.8299, 0.8419, 0.9002], ["O", 0.0277, 0.334, 0.7272], ["O", 0.3268, 0.6526, 0.6587], ["Zr", 0.4955, 0.3408, 0.93], ["Zr", 0.806, 0.8111, 0.7427], ["Zr", 0.431, 0.1312, 0.8681], ["O", 0.6142, 0.3974, 0.7834], ["O", 0.3219, 0.1592, 0.6565], ["O", 0.4206, 0.0799, 0.7666], ["O", 0.1758, 0.8471, 0.6566]]}, "definitions": "The barrier for holes is the channel's valence edge less the insulator's, and that for electrons is the insulator's conduction edge less the channel's. By our own rule, the glass's valence edge passes over one filled level for every 20 anions, which in oxides usually puts it 0.2 to 0.7 eV under the highest, and with nitrogen can put it further. Its conduction edge passes over up to as many empty levels that are spread over fewer than ten atoms.", "run_times": ["r²SCAN and HSE06 on the channel's crystal (8 atoms): 8 s on 16 vCPUs (Intel Xeon).", "melt, quench and vibrations of the glass with PET-MAD, 6 runs (98 atoms): 1,842 to 2,009 s each on 4 vCPUs (AMD EPYC).", "r²SCAN relaxation of the glass in the DFT code, 6 runs (98 atoms): 168 to 707 s each on 16 vCPUs (AMD EPYC, Intel Xeon).", "levels of the glass in the DFT code, once with HSE06 and twice with dielectric-dependent PBE0, 6 runs (98 atoms): 200 to 255 s each on 16 vCPUs (AMD EPYC).", "melt and quench of the insulator on the channel with PET-MAD, 10 runs (278 atoms): 494 to 1,716 s each on 16 vCPUs (AMD EPYC, Intel Xeon).", "r²SCAN relaxation of the stack in the DFT code, 10 runs (374 atoms): 199 to 509 s each on 16 vCPUs (Intel Xeon)."]}